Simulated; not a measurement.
{"formula": "Zr2FePdSb2", "space_group": "I-42d", "property": "electronic permittivity and Born charges", "method": {"name": "HSE06 perturbation theory, with the ions held, on the structure from r²SCAN", "program": "dft", "known_error": "In our tests of HSE06 on 19 crystals without moments, the electronic permittivity was typically 2% from the measured one, and at worst 35% too low."}, "notes": ["The indices and the reflectance, at normal incidence, hold well below the gap and above the vibrations, and the polarisability is by Clausius and Mossotti's relation. A single permittivity is a mean over directions, and the single index and the reflectance follow from the mean electronic permittivity. The principal indices are listed lowest first, and the birefringence is their spread.", "Tensors have x along a and y in the plane of a and b, and a Born tensor is that of the atom at its site's listed position, with a row for each direction of the field.", "The structure's stability wasn't tested in HSE06.", "The values leave out spin–orbit coupling."], "caution": "Some of these results are doubtful; see the notes after them.", "structure": {"cell": {"a": 6.241, "c": 12.358}, "sites": [["Zr", "8d", 0.2376, 0.25, 0.125], ["Fe", "4a", 0, 0, 0], ["Pd", "4b", 0, 0, 0.5], ["Sb", "8d", 0.7644, 0.25, 0.125]], "relaxed_in": "r²SCAN", "starting_structure": "a calculated one from the Open Quantum Materials Database"}, "values": {"electronic_permittivity": 17.0, "refractive_index": 4.13, "principal_refractive_indices": [4.118, 4.118, 4.14], "birefringence": 0.022, "reflectance_below_the_gap": 0.372, "electronic_polarisability_Å3_per_formula_unit": 24.2, "electronic_permittivity_tensor": [[17.0, 0, 0], [0, 17.0, 0], [0, 0, 17.1]], "born_charges_e": [{"site": "Zr", "mean": 3.21, "tensor": [[3.02, 0, 0], [0, 3.34, 0.95], [0, 0.92, 3.27]]}, {"site": "Fe", "mean": -6.72, "tensor": [[-6.67, 0.42, 0], [-0.42, -6.67, 0], [0, 0, -6.84]]}, {"site": "Pd", "mean": -3.2, "tensor": [[-3.17, -0.11, 0], [0.11, -3.17, 0], [0, 0, -3.28]]}, {"site": "Sb", "mean": 1.75, "tensor": [[1.81, 0, 0], [0, 1.66, 0.21], [0, 0.38, 1.78]]}]}, "ground_state": {"method": "r²SCAN", "program": "dft", "energy_above_hull_meV_per_atom": 0, "magnetic_order": "none"}, "notes_on_the_results": {"notes": ["Those differ slightly, which adds to the error of any difference between the runs, and can by itself fail a check.", "The field's k-mesh was a little too coarse. So HSE06's response is corrected by two thirds of the change that r²SCAN shows from that mesh to a converged one, since HSE06's electronic permittivity changed by about that share in our tests. Uncorrected, the mean electronic permittivity is 16.51.", "Where the gap without exact exchange is narrow or closed, as it is here, HSE06's electronic permittivity can be far off.", "The remaining notes are on the crystal's structure and ground state.", "Without spin–orbit coupling, a narrow gap in r²SCAN of a compound of Sb, Te, Hg or Tl can be too wide as well as too narrow."]}, "run_times": {"this_property": ["HSE06 single point (12 atoms, 32 k-points): 41 s on 16 vCPUs (Intel Xeon).", "HSE06 DFPT permittivity and Born charges with their ground state (12 atoms, 32 k-points): 23 min on 16 vCPUs (Intel Xeon).", "r²SCAN DFPT permittivity and Born charges with their ground state (12 atoms, 32 k-points): 10 min on 4 vCPUs (Intel Xeon).", "r²SCAN DFPT permittivity and Born charges with their ground state (12 atoms, 5×5×5 k-mesh, further k-points of its own for the field's response): 23 s on 16 vCPUs (AMD EPYC).", "Together these used 7.0 vCPU-hours."]}}